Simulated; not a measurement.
{"fragment": "SiF3CH3", "formula": "SiCH3F3", "face": "NiSi₂(111)", "about": "Part of a network of reactions for the thermal atomic layer deposition of NiSi2 on itself. The slab was cut from the crystal at rev-vdW-DF2's lattice (a = 5.437 Å), and is 10.9 Å thick, with its lowest 50% of atoms held and Si outermost. In rev-vdW-DF2 it had the lowest surface energy of 18 endings of 9 low-index faces that aren't polar, each in its smallest cell, at chemical potentials midway between those of the film's equilibria with its two neighbouring solids. In rev-vdW-DF2's tests of this slab with Cl, CO and an adatom, a finer k-mesh than the energies' moved an energy of adsorption by up to 0.02 eV (2.5%), a wider cell (where the site was the same) by 0.009 eV (1.1%), and more held layers by 0.01 eV (1.2%), where the percentages are of those energies' mean size.", "method": "Plane-wave PAW DFT. rev-vdW-DF2 made the structures and vibrations, from starts that learned potentials proposed, and r²SCAN+rVV10, optB88-vdW and RPBE are single points on those structures. optB88-vdW is close kin to rev-vdW-DF2, so their agreement shows little, and RPBE has no dispersion, so it binds large fragments too weakly. A star marks what is adsorbed. Each fragment is alone in its cell on a clean face, where a film that grows is crowded and rough. Energies are electronic, with no zero-point energy unless they say so. The slab is Ni36Si72, with its lowest 54 atoms held, in a cell of 1.15 nm² by 30 Å, with a dipole correction. Its k-mesh is 2×2 shifted for structures and 3×3 shifted for energies, which are extrapolated from a Gaussian smearing of 0.2 eV. Each energy had a search for lower electronic states. rev-vdW-DF2's also tested for a magnet, and the other methods have spin only where it found one. Free molecules and solids were relaxed in rev-vdW-DF2 too, in cells and meshes of their own, and each method has one cutoff for them and the slab. Atoms count as bonded within 1.22 times the sum of their covalent radii plus 0.1 Å, and hollows of different stacking aren't told apart. Wavenumbers are with the slab held still, so by the reduced mass the stretch of a bond to one of its atoms is too low, by up to about half where that atom is much the lighter.", "search": "The learned potential PET-MAD relaxed 112 starts, which were made by bringing the free molecule down onto the face, so a form that lies behind a barrier isn't among them. It then tried 96 changes to the lowest. Another learned potential relaxed 144 more starts. DFT relaxed 5 of the proposed structures.", "known_errors": ["Against 9 binding energies of H, O and small molecules on Ru, Rh and Ir, derived from measurements, the mean absolute error was 0.33 eV (29% of the mean size) in rev-vdW-DF2, 0.49 (43%) in r²SCAN+rVV10, 0.33 (29%) in optB88-vdW and 0.29 (25%) in RPBE. In rev-vdW-DF2, all of them were too strong. RPBE's error is mostly that of NH₃ and two alkanes, which it binds too weakly or not at all. In rev-vdW-DF2, 7 differences between them of over 0.2 eV (0.61 on average) were 25% off, and 100% had the right sign. So rev-vdW-DF2 missed our pass mark (0.2 eV and 25%, with differences under 50% off and 85% right in sign). Trends between faces are barely tested. No measured case had a halogen, a precursor or a large ligand, or was on Mo or a compound.", "A random 75 early fragments were searched again, about three times as hard and from another seed. In rev-vdW-DF2 that found a state over 0.1 eV lower (3% of a mean formation energy) in 6 of them, by at most 0.8 eV. The larger ones among them had had about 50 to 65 starts on PET-MAD, where later ones have 112."], "adsorption_energy_eV": {"reaction": "SiF3CH3(g) → SiF3CH3*", "rev-vdW-DF2": -0.27, "r²SCAN+rVV10": -0.3, "optB88-vdW": -0.36, "RPBE": 0.12, "range": "0.48 eV, 183% of their mean size (0.09 eV without RPBE)", "signs": "differ, but only by RPBE's"}, "formation_energy_eV": {"reaction": "CH4(g) + SiH4(g) + 3 HF(g) → SiF3CH3* + 4 H2(g)", "rev-vdW-DF2": -4.13, "r²SCAN+rVV10": -4.42, "optB88-vdW": -4.38, "RPBE": -3.26, "range": "1.16 eV, 29% of their mean size (0.29 eV without RPBE)", "signs": "agree"}, "desorption": {"about": "Whole, by detailed balance with an ideal gas, assuming that every collision sticks with no barrier, on 15 sites a nm². It may react sooner. The adsorbate's atoms vibrate harmonically on a rigid slab, with imaginary modes and those under 50 cm⁻¹ raised to that, which understates the entropy of what is loosely bound.", "°C": [200, 300, 400], "rev-vdW-DF2_zero_point_change_on_adsorbing_eV": 0.01, "free_energy_of_adsorption_at_10_Pa_eV": {"rev-vdW-DF2": [0.86, 1.09, 1.3], "r²SCAN+rVV10": [0.83, 1.05, 1.27], "optB88-vdW": [0.78, 1.0, 1.22]}, "log10_rate_constant_per_s": {"rev-vdW-DF2": [13.1, 13.4, 13.6], "r²SCAN+rVV10": [12.8, 13.1, 13.3], "optB88-vdW": [12.2, 12.6, 12.9], "range": [0.9, 0.8, 0.7]}, "unbound_at_this_structure_or_too_weakly_bound_for_a_rate_in": ["RPBE"]}, "in_rev-vdW-DF2": {"bonded": "no bond to the slab", "bonds_to_the_slab_Å": "none, and the nearest contact is 3.24 Å", "own_bonds_Å": {"C1–H2": 1.1, "C1–H3": 1.1, "C1–H4": 1.1, "C1–Si5": 1.83, "Si5–F6": 1.59, "Si5–F7": 1.59, "Si5–F8": 1.59}, "bader_charge_e": -0.05, "bader_charges_e": {"C1": -0.77, "H2": 0.04, "H3": 0.03, "H4": 0.04, "Si5": 3.17, "F6": -0.86, "F7": -0.84, "F8": -0.86}, "work_function_eV": {"clean": 4.74, "with_it": 4.79}, "largest_move_of_a_slab_atom_Å": 0.01, "wavenumbers_cm-1": "12i 14 30 37 45 56 129 212 214 308 314 364 669 765 768 861 924 937 1259 1395 1400 2952 3026 3037", "structure_Å": "C1 0.00 0.00 3.49; H2 0.06 0.99 3.96; H3 -0.23 0.14 2.42; H4 -0.83 -0.56 3.95; Si5 1.58 -0.91 3.69; F6 1.53 -2.36 3.03; F7 1.94 -1.12 5.23; F8 2.81 -0.13 3.04"}, "run_times": ["a search for a fragment's poses with the learned potential PET-MAD (116 atoms): 716 s on 16 vCPUs (AMD EPYC).", "relaxations with a learned potential, and not DFT (116 atoms): 16 s on one shared H100.", "rev-vdW-DF2 relaxation of a slab, 6 runs (108 to 116 atoms): 33 to 211 s each on 16 vCPUs (AMD EPYC).", "rev-vdW-DF2 single point on a slab, with a search for lower electronic states, 3 runs (108 to 116 atoms): 26 to 405 s each on 16 vCPUs (AMD EPYC).", "r²SCAN+rVV10 single point on a slab, with a search for lower electronic states, 2 runs (108 to 116 atoms): 154 to 322 s each on 16 vCPUs (AMD EPYC, Intel Xeon).", "optB88-vdW single point on a slab, with a search for lower electronic states, 2 runs (108 to 116 atoms): 47 to 205 s each on 16 vCPUs (AMD EPYC, Intel Xeon).", "RPBE single point on a slab, with a search for lower electronic states, 2 runs (108 to 116 atoms): 34 to 69 s each on 16 vCPUs (AMD EPYC, Intel Xeon).", "rev-vdW-DF2 force constants of an adsorbate by finite differences in the DFT code, 2 runs (116 atoms): 338 to 470 s each on 16 vCPUs (AMD EPYC)."]}